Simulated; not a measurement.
{"formula": "LaZn2GeN", "space_group": "Cmcm", "property": "relaxed structure and formation energy", "method": {"name": "r²SCAN", "program": "dft", "known_error": "On compounds other than oxides and halides in our tests, it missed measured formation enthalpies by 0.06 eV per atom and volumes by 1.6% on average. Its competing phases and elements may have used any of our builds. Put on one zero, their energies agreed within 0.13 meV per atom in nine of ten, but about one magnetic run in fifty ended in another state."}, "notes": ["A learned potential took the relaxation's first steps, and DFT finished it. No distortion of lower symmetry was looked for, except any that an order of spins or orbitals brings, so the crystal may be unstable against one.", "The hull is built from a list of measured and predicted phases of these elements, in the same method. Most of those were relaxed by a learned potential and then loosely by DFT, which in a few left the potential's cell as it was.", "The states at the Fermi level are averaged over about 0.1 eV.", "The formation energy is relative to double hcp La, hcp Zn, diamond Ge and N₂ molecules.", "Our list of phases has no other structure of this formula, so none was compared."], "caution": "Some of these results are doubtful; see the notes after them.", "values": {"formation_energy_eV_per_atom": -0.642, "energy_above_hull_meV_per_atom": 29, "cohesive_energy_eV_per_atom": 3.75, "band_gap_eV": 0.0, "states_at_fermi_level_per_eV_per_atom": 0.14, "unenhanced_sommerfeld_coefficient_mJ_per_K2_per_mol_of_atoms": 0.32, "density_g_per_cm3": 7.03, "volume_Å3_per_atom": 16.84, "magnetic_order": "none", "dimensions_of_bonding": 3, "is_polar": false, "nearest_neighbours_Å": {"Zn–N": 1.99, "Zn–Ge": 2.53, "La–N": 2.7}, "neighbours": {"La": "4 N at 2.70 Å, 8 Zn (4 at 3.30 and 4 at 3.41 Å), 3 Ge (1 at 3.30 and 2 at 3.32 Å) and 4 La (2 at 3.76 and 2 at 3.88 Å) [2 more Zn at 3.81 Å]", "Zn": "1 N at 1.99 Å, 3 Ge (2 at 2.53 and 1 at 2.57 Å), 3 Zn (1 at 2.76 and 2 at 2.99 Å) and 2 La at 3.30 Å", "Ge": "6 Zn (4 at 2.53 and 2 at 2.57 Å) and 3 La (1 at 3.30 and 2 at 3.32 Å)", "N": "2 Zn at 1.99 Å (180° apart) and 4 La at 2.70 Å [NZn₂La₄ octahedron]"}, "shortest_distances_of_other_pairs_Å": {"Ge–Ge": 3.88}, "lowest_mixture_of_other_formulas": [{"formula": "La2Zn6Ge3", "space_group": "P-62m", "share_of_atoms": 0.545, "formation_energy_eV_per_atom": -0.513, "structure_is_from": "the Materials Project"}, {"formula": "La2ZnGeN4", "space_group": "P2_1/m", "share_of_atoms": 0.388, "formation_energy_eV_per_atom": -0.963, "structure_is_from": "our own calculations"}, {"formula": "LaZn13", "space_group": "Fm-3c", "share_of_atoms": 0.055, "formation_energy_eV_per_atom": -0.249, "structure_is_from": "the Materials Project"}, {"formula": "ZnGeN2", "space_group": "Pna2_1", "share_of_atoms": 0.012, "formation_energy_eV_per_atom": -0.336, "structure_is_from": "the Materials Project"}], "energy_above_that_mixture_meV_per_atom": 29}, "structure": {"cell": {"a": 3.879, "b": 11.988, "c": 7.244}, "sites": [["La", "4c", 0, 0.4582, 0.25], ["Zn", "8f", 0, 0.162, 0.0593], ["Ge", "4c", 0, 0.7333, 0.25], ["N", "4a", 0, 0, 0]], "relaxed_in": "r²SCAN", "before_relaxation": {"source": "a calculated one from the Alexandria database", "space_group": "Cmcm", "cell": {"a": 3.872, "b": 12.169, "c": 7.341}, "sites": [["La", "4c", 0, 0.4606, 0.25], ["Zn", "8f", 0, 0.1616, 0.0576], ["Ge", "4c", 0, 0.7349, 0.25], ["N", "4a", 0, 0, 0]]}}, "notes_on_the_results": {"notes": ["Through its 4 N, La shares edges with 4 La, and corners with 4 La (La–N–La 180°). That count leaves out Zn and Ge.", "No lower state came from starting with parallel spins.", "It has no gap, as the valence and conduction bands overlap, by at least 0.39 eV.", "Its bands, in r²SCAN, touch or overlap only slightly, and that functional can close a real gap."]}, "run_times": {"relaxation_and_ground_state": ["The learned potential PET-MAD, first guess at the structure, which DFT may not use (10 atoms): 10 s on 4 vCPUs (AMD EPYC).", "r²SCAN single point, 5 runs (10 atoms): from 10 s (225 k-points, light settings) to 20 s (540 k-points) on 4 vCPUs (AMD EPYC), summing to 74 s.", "r²SCAN relaxation, 2 runs (10 atoms): 13 s (240 k-points, 6 steps) and 17 s (540 k-points, 5 steps) on 16 vCPUs (AMD EPYC).", "r²SCAN single point with band energies, 2 runs (10 atoms, 300 k-points): 11 s (bands at 244 k-points) and 18 s (bands at 675 k-points) on 16 vCPUs (AMD EPYC).", "r²SCAN single point with band energies, 2 runs (10 atoms, 300 k-points): 20 s (bands at 48 k-points) and 20 s (bands at 55 k-points) on 4 vCPUs (AMD EPYC).", "Together these used 24 vCPU-minutes."]}}